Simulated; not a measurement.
{"formula": "GaAlSb2", "space_group": "I-42d", "property": "surface energy and band edges", "of": {"face": "(1 1 0)", "termination": "GaAlSb2, with GaAlSb2 at 2.17 Å beneath it as cut"}, "method": {"name": "r²SCAN+rVV10 on a slab, with HSE06 for the band edges that are marked so", "program": "dft", "known_error": "In our tests on ten faces, ionisation energies were on average 0.4 eV off in HSE06 and 0.8 in r²SCAN, and up to 1.1 and 1.7 too low (MgO), and seven faces' affinities 0.3 and 0.4 eV off on average, and up to 0.9 and 1.2; the surface energy is untested."}, "notes": ["The band edges are the crystal's own, and leave out the face's states in the gap.", "The cut breaks 3.8 Al–Sb (2.66 Å) and 3.8 Ga–Sb (2.65 Å) bonds per nm², for the two new faces together.", "The slab is bare and stoichiometric. A learned potential (PET-OMat) chose its cut and starting positions, from which r²SCAN+rVV10 relaxed it, with its middle held. A reconstruction may have been missed.", "The remaining notes are on the crystal's structure and ground state.", "Without spin–orbit coupling, a narrow gap in r²SCAN+rVV10 of a compound of Sb, Te, Hg or Tl can be too wide as well as too narrow.", "With spin–orbit coupling a gap in r²SCAN+rVV10 is usually too narrow, so it needn't be nearer the real one than the gap without."], "structure": {"cell": {"a": 6.141, "c": 12.228}, "sites": [["Ga", "4a", 0, 0, 0], ["Al", "4b", 0, 0, 0.5], ["Sb", "8d", 0.2476, 0.25, 0.125]], "relaxed_in": "r²SCAN+rVV10", "starting_structure": "a calculated one from the Alexandria database", "slab": {"atoms": 40, "thickness_A": 21.7, "surface_cell": {"a": 7.5, "b": 7.5, "gamma": 109.2}}}, "values": {"surface_energy_J_per_m2": 0.73, "ionisation_energy_eV": 4.85, "electron_affinity_eV": 3.75, "ionisation_energy_hse06_eV": 4.99, "electron_affinity_hse06_eV": 3.57, "gap_at_face_eV": 0.8, "empty_surface_states_below_conduction_bottom_eV": 0.3, "tensile_surface_stress_averaged_over_directions_N_per_m": 0.5, "outer_atoms_move_out_from_slab_middle_A": {"Sb": 0.27, "Ga": -0.51, "Al": -0.52}}, "ground_state": {"method": "r²SCAN+rVV10", "program": "dft", "energy_above_hull_meV_per_atom": 3, "magnetic_order": "none"}, "notes_on_the_results": {"notes": ["The values leave out spin–orbit coupling, which takes the crystal's gap from 1.10 to 0.89 eV, and can move both band edges."]}, "run_times": {"this_property": ["The learned potential PET-OMat, first guess at the structure, which DFT may not use (8 atoms): 8 s on 4 vCPUs (AMD EPYC).", "The learned potential PET-OMat, screening and relaxations of candidate slabs, 3 runs (at most 128 atoms): from 50 s (1 face) to 4.1 min (13 faces) on 16 vCPUs (AMD EPYC), summing to 6.3 min.", "r²SCAN+rVV10 relaxation in a fixed cell, 6 runs (cell with vacuum): from 14 s (24 atoms, 9 k-points, 4 steps) to 80 s (64 atoms, 8 k-points, 5 steps) on 16 vCPUs (AMD EPYC), summing to 5.3 min.", "r²SCAN+rVV10 single point, 6 runs: from 7 s (8 atoms, 128 k-points) to 48 s (24 atoms, 9 k-points, cell with vacuum) on 4 vCPUs (AMD EPYC), summing to 2.3 min.", "r²SCAN+rVV10 single point, 11 runs: from 17 s (16 atoms, 90 k-points) to 2.2 min (64 atoms, 49 k-points, cell with vacuum) on 16 vCPUs (AMD EPYC), summing to 8.5 min.", "r²SCAN+rVV10 single point with band energies, 3 runs (cell with vacuum): from 69 s (40 atoms, 16 k-points, bands at 20 k-points) to 2.2 min (64 atoms, 15 k-points, bands at 14 k-points) on 16 vCPUs (AMD EPYC), summing to 5.5 min.", "r²SCAN+rVV10 single point with band energies, 2 runs (8 atoms, bands at 1 k-point): 7 s (32 k-points) and 8 s (75 k-points) on 4 vCPUs (AMD EPYC).", "HSE06 single point with band energies (8 atoms, 75 k-points, bands at 5 k-points): 25 s on 16 vCPUs (AMD EPYC).", "HSE06 single point, 2 runs (cell with vacuum): 7.8 min (24 atoms, 9 k-points) and 54 min (48 atoms, 6 k-points) on 16 vCPUs (AMD EPYC).", "HSE06 single point (48 atoms, 6 k-points, cell with vacuum): 26 min on 32 vCPUs (AMD EPYC).", "Together these used 37 vCPU-hours.", "These runs were for 4 cuts of its faces together."]}}